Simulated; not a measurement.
{"formula": "Ba2GaAlTe5", "space_group": "Cmc2_1", "property": "electric field gradients and quadrupole couplings", "method": {"name": "r²SCAN+rVV10", "program": "dft", "known_error": "In our tests on 74 crystals, 83 quadrupole couplings of various elements lay typically 10% from the measured ones, and within 25% four times in five, though small ones can be far off."}, "notes": ["The gradients are for atoms at rest. Vzz is the tensor's principal value of largest size. A coupling is the size of eQVzz/h, for the isotope's tabulated quadrupole moment Q (Stone, IAEA, INDC(NDS)-0833, 2021). A site's number counts its element's sites in the structure's order.", "Spin–orbit coupling is left out, which can move the gradients at and beside Te. In our tests it moved some heavy elements' by next to nothing, and Bi's in Bi₂Se₃ by over half.", "The remaining notes are on the crystal's structure and ground state.", "Without spin–orbit coupling, a narrow gap in r²SCAN+rVV10 of a compound of Sb, Te, Hg or Tl can be too wide as well as too narrow.", "With spin–orbit coupling a gap in r²SCAN+rVV10 is usually too narrow, so it needn't be nearer the real one than the gap without."], "caution": "Some of these results are doubtful; see the notes after them.", "structure": {"cell": {"a": 4.262, "b": 20.997, "c": 13.635}, "sites": [["Ba", "4a", 0, 0.1175, 0], ["Ba", "4a", 0, 0.1227, 0.389], ["Ga", "4a", 0, 0.4354, 0.2368], ["Al", "4a", 0, 0.2284, 0.6645], ["Te", "4a", 0, 0.0405, 0.628], ["Te", "4a", 0, 0.2831, 0.0305], ["Te", "4a", 0, 0.3129, 0.2971], ["Te", "4a", 0, 0.3511, 0.6939], ["Te", "4a", 0, 0.4947, 0.4033]], "relaxed_in": "r²SCAN+rVV10", "starting_structure": "a calculated one from the Alexandria database"}, "values": {"sites": {"Ba1": {"Vzz_1e21_V_per_m2": -7.46, "asymmetry": 0.2, "isotope": "137Ba", "quadrupole_coupling_size_MHz": 42.6, "highest_NQR_line_MHz": 21.4}, "Ba2": {"Vzz_1e21_V_per_m2": 3.22, "asymmetry": 0.03, "isotope": "137Ba", "quadrupole_coupling_size_MHz": 18.4, "highest_NQR_line_MHz": 9.19}, "Ga": {"Vzz_1e21_V_per_m2": 2.91, "asymmetry": 0.64, "isotope": "69Ga", "quadrupole_coupling_size_MHz": 12.1, "highest_NQR_line_MHz": 6.42}, "Al": {"Vzz_1e21_V_per_m2": 0.72, "asymmetry": 0.98, "isotope": "27Al", "quadrupole_coupling_size_MHz": 2.54, "highest_NQR_line_MHz": 0.674}, "Te1": {"Vzz_1e21_V_per_m2": -38.9, "asymmetry": 0.65}, "Te2": {"Vzz_1e21_V_per_m2": -25.4, "asymmetry": 0.97}, "Te3": {"Vzz_1e21_V_per_m2": -16.3, "asymmetry": 0.13}, "Te4": {"Vzz_1e21_V_per_m2": 28.7, "asymmetry": 0.51}, "Te5": {"Vzz_1e21_V_per_m2": 36.0, "asymmetry": 0.26}}}, "ground_state": {"method": "r²SCAN+rVV10", "program": "dft", "energy_above_hull_meV_per_atom": 76, "magnetic_order": "none"}, "notes_on_the_results": {"notes": ["By Löwdin's projections, Al's p orbital along the axis of Vzz holds 0.59 electrons, and the two across it 0.60 each on average. These counts move charge from anions to cations, so they compare only between sites with like neighbours, and to about 0.03 electron. In our tests an imbalance of under 0.2 electron followed the gradient poorly.", "Where the asymmetry is near 1, Vzz's sign and axis say little."]}, "run_times": {"this_property": ["r²SCAN+rVV10 single point with electric field gradients (18 atoms, 81 k-points): 22 s on 16 vCPUs (Intel Xeon).", "r²SCAN+rVV10 single point (18 atoms, 81 k-points): 47 s on 16 vCPUs (Intel Xeon).", "Together these used 18 vCPU-minutes."]}}